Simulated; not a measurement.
{"formula": "Cs2Be3Se4", "space_group": "Ibam", "property": "refractive index and optical absorption", "method": {"name": "r²SCAN by independent particles, moved to HSE06's gap, without excitons, local fields, phonons or spin–orbit coupling", "program": "dft", "known_error": "In our tests on 54 crystals with direct gaps over 1.2 eV, it missed the refractive index measured below the gap by 3% on average, while Abbe numbers were about a quarter too high, and absorption near the edge was often only half the measured."}, "notes": ["The onsets share the error of HSE06's gap. In our tests on 150 semiconductors to which it gave 1 to 4 eV, HSE06 missed the measured gap by 0.3 eV on average, and was up to about 1 eV too narrow in ionic ones.", "Coordinates of k are in the reciprocal axes of the conventional cell.", "The remaining notes are on the crystal's structure and ground state.", "The gap in r²SCAN is typically 20 to 30% too narrow, by our tests."], "caution": "Some of these results are doubtful; see the notes after them.", "values": {"refractive_index_at_long_wavelengths": 2.16, "electronic_permittivity": 4.66, "refractive_index_at_589_nm": 2.23, "refractive_index_at_589_nm_by_polarisation": {"along a": 2.25, "along b": 2.25, "along c": 2.2}, "birefringence_at_long_wavelengths": 0.043, "birefringence_at_589_nm": 0.048, "abbe_number": 22, "onset_of_direct_absorption_at_1_per_μm_eV": 4.31, "onset_above_band_gap_eV": 0.78, "onset_of_direct_absorption_at_10_per_μm_eV": 5.03, "direct_absorption_at_589_nm_per_μm": 0, "efficiency_of_an_ideal_solar_cell_0.5_μm_thick_by_direct_absorption_percent": 0.0}, "structure": {"cell": {"a": 5.604, "b": 11.077, "c": 14.378}, "sites": [["Cs", "8j", 0.2353, 0.378, 0], ["Be", "4a", 0, 0, 0.25], ["Be", "8g", 0, 0.2641, 0.25], ["Se", "16k", 0.2251, 0.1322, 0.1654]], "relaxed_in": "r²SCAN", "starting_structure": "a guess, made by putting other elements into another crystal's structure, and relaxing or resizing it with learned potentials"}, "ground_state": {"method": "r²SCAN", "program": "dft", "energy_above_hull_meV_per_atom": 0, "magnetic_order": "none"}, "notes_on_the_results": {"notes": ["Every transition is moved up by 0.42 eV, which makes the least direct gap 3.63 eV, as in HSE06. The band gap in HSE06 is 3.54 eV, and without phonons nothing is absorbed between the two.", "The transition across r²SCAN's least direct gap, at the zone-boundary point k = (0, 0, 1), is forbidden or nearly so: its Kane energy 2|p|²/m is under 0.01 eV. The first transition at that point whose mean Kane energy is 1 eV or more lies 2.08 eV higher.", "Direct absorption that is under 1 per μm, but can still matter in a thick piece, begins at the least direct gap of 3.63 eV.", "Some polarisation reaches 1 per μm at 4.24 eV, and at 4.41 eV all of them do, a spread of 0.16 eV. By axis, it is first reached at 4.41 eV along a, 4.31 eV along b and 4.24 eV along c.", "Up to 11 eV, the mean ε₂, smoothed by 0.1 eV, has a peak of 9.8 at 6.5 eV.", "Spin–orbit coupling, which is left out, narrows the band gap by 0.10 eV, and may move the onsets by as much."]}, "run_times": {"this_property": ["HSE06 single point with band energies (18 atoms, 16 k-points, bands at 5 k-points): 25 s on 16 vCPUs (Intel Xeon).", "r²SCAN single point with independent-particle optics (18 atoms, 45 k-points, 170 bands, k·p interpolation between the k-points): 1.8 min on 4 vCPUs (Intel Xeon).", "r²SCAN single point with independent-particle optics (18 atoms, 45 k-points, 1 k-point for the optics, 36 empty bands): 28 s on 4 vCPUs (Intel Xeon).", "Together these used 16 vCPU-minutes."]}}